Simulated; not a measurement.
{"material": "AuPb₃ on ZnO(0001)", "family": "contacts to zinc oxide and gallium oxide", "design": {"semiconductor": "ZnO", "face": "(0001)", "contact": "AuPb3"}, "name": "AuPb₃ on ZnO(0001)", "semiconductor": "ZnO", "semiconductor_face": "(0001)", "contact": "AuPb3", "contact_structure": "relaxed from COD 1510273", "contact_space_group": "I-42m", "spin": "none, so any magnetic order is left out", "terminating_element": null, "segregated_element": null, "method": "Periodic cells of alternating semiconductor and contact, each with two interfaces and its own orientation of the contact, which takes the strain. The learned potential PET-MAD chose each cell's endings and arrangement. Our DFT code then relaxed all but the semiconductor's middle in r²SCAN (PAW, 480 eV). A barrier joins r²SCAN's Fermi level to the bulk's HSE06 band edges through the electrostatic potential in that middle, with spin–orbit coupling in the valence edge. It is the named face's, and the interface energy is the mean of that face's and the opposite one's. The interface energy is against the bulk semiconductor and the strained contact, whose strain energy is the learned potential's, at the chemical potentials given, which are in the middle of any range that is left free, and against the pure element for any added atoms. That with no reservoir has each cell at the potentials that favour it least, of those that the two crystals allow. A relaxation has settled once its forces are under 0.12 eV/Å and the next step promises under 0.03 eV, or once they are under 0.35 eV/Å and two steps have gained under 0.03 eV.", "check_against_measurements": {"summary": "This method failed its comparison with measurements on such contacts. Against published electron barriers of 28 contacts on ZnO and β-Ga₂O₃, it was 0.57 eV off (root mean square), and 0.28 eV too low on average. The difference between two contacts was 0.75 eV off, which is worse than the 0.25 eV of predicting none, as it makes barriers vary with the metal far more than measured ones do. Compounds and interface energies are unchecked. That comparison came before the search was made to favour stoichiometric faces, and a rerun of most of its cases was still worse than predicting none. The calculated gaps of ZnO and β-Ga₂O₃ are only 2.50 and 4.19 eV, against a measured 3.35 (as quoted in Allen's thesis, University of Canterbury, 2008) and 4.88 (as quoted by Mock et al., Physical Review B 96, 245205, 2017), so hole barriers are probably too low. So these values are this method's, and aren't known to be a real contact's.", "properties": {}}, "notes": ["with one cell, the barrier is that of the arrangement found, and another search could give a different one", "on this polar face the barrier is rough, as the potential's slope in the semiconductor's middle is followed in a straight line to the face", "every interface is clean and at 0 K; the search lets the outer 3 to 4 Å of each crystal mix, which for a reactive metal can take up most or all of the contact, as that may be only 11 Å thick", "the search is short and can miss the lowest arrangement, and the barriers have no image lowering or band bending", "the k-mesh is shifted to leave out the zone's centre, so states at a band's very edge aren't sampled; a negative barrier means that the Fermi level lies in the band, and its size is rough", "VASP supplied the band edges' small steps from the k-mesh to the true extrema, and the spin–orbit shift", "in choosing the cells, any more or less O than a stoichiometric face has was priced at whichever end of the semiconductor's range of chemical potentials favours it least", "the search could add or remove outer atoms, so the element that meets the contact needn't be the one that usually ends this face"], "caution": "Some of these results are doubtful; see the notes after them.", "electron_barrier_eV": -0.43, "hole_barrier_eV": 2.93, "hse06_band_gap_eV": 2.5, "interface_energy_J_per_m2": 0.82, "interface_energy_with_no_reservoir_J_per_m2": 0.83, "values_are": "means over the cells", "cells_without_a_result": 0, "barrier_standard_error_eV": 0.27, "barrier_standard_error_is": "from the 0.27 eV by which such a contact's cells usually scatter", "chemical_potentials_against_the_elements_eV": {"Zn": -1.64, "O": -1.64, "Au": -0.13, "Pb": -0.04}, "cells": [{"contact_face": "(110)", "contact_strains_percent": [-5.6, -6.2], "area_angstrom2": 45.4, "formula": "Au6O45Pb20Zn45", "electron_barrier_eV": -0.43, "hole_barrier_eV": 2.93, "interface_energy_J_per_m2": 0.82, "rough_electron_barrier_at_the_opposite_face_eV": 0.81, "k_mesh": [6, 4, 1], "largest_force_eV_per_angstrom": 0.102, "relaxation_settled": true, "thickest_mixed_layer_angstrom": 0.0, "contact_atoms": 26, "contact_atoms_over_3.6_angstrom_from_the_semiconductors": 18, "structure_from_the_learned_potential": {"lattice_angstrom": [[0.0, 5.61, 0.0], [-8.097, -2.805, 0.0], [0.08, -2.219, 39.593]], "species": ["Au", "Pb", "Pb", "Pb", "Pb", "Pb", "O", "O", "O", "O", "O", "Zn", "Zn", "Zn", "Zn", "Zn", "O", "O", "O", "O", "O", "Zn", "Zn", "Zn", "Zn", "Zn", "O", "O", "O", "O", "O", "Zn", "Zn", "Zn", "Zn", "Zn", "O", "O", "O", "O", "O", "Zn", "Zn", "Zn", "Zn", "Zn", "O", "O", "O", "O", "O", "Zn", "Zn", "Zn", "Zn", "Zn", "O", "O", "O", "O", "O", "Zn", "Zn", "Zn", "Zn", "Zn", "O", "O", "O", "O", "O", "Zn", "Zn", "Zn", "Zn", "Zn", "Zn", "Zn", "O", "O", "O", "Zn", "O", "O", "Zn", "Zn", "O", "Zn", "Zn", "O", "O", "Zn", "Zn", "O", "O", "Zn", "Pb", "Pb", "Pb", "Au", "Au", "Pb", "Pb", "Pb", "Pb", "Pb", "Pb", "Au", "Au", "Pb", "Pb", "Pb", "Pb", "Pb", "Pb", "Au"], "cartesian_positions_angstrom": [[-7.153, 1.209, -15.827], [-4.787, 2.697, -14.836], [-1.689, 2.749, -13.091], [-3.252, -0.034, -13.097], [-6.406, -0.095, -13.046], [-7.983, 2.726, -13.053], [-1.621, 2.804, -10.751], [-3.235, 0.004, -10.766], [-6.483, 0.004, -10.728], [-4.861, 2.815, -10.765], [-0.0, 5.609, -10.725], [-3.297, 1.894, -10.142], [-4.852, -0.984, -10.128], [-1.627, 4.675, -10.1], [-6.418, 1.897, -10.123], [-0.005, 1.874, -10.09], [-3.234, 1.869, -8.155], [-1.621, 4.674, -8.139], [-4.855, -0.928, -8.144], [-0.001, 1.87, -8.13], [-6.479, 1.87, -8.139], [-4.855, 2.807, -7.522], [0.004, 5.604, -7.507], [-6.472, 0.003, -7.512], [-3.243, 0.008, -7.512], [-1.628, 2.801, -7.506], [-6.477, 0.001, -5.533], [-3.239, 0.002, -5.534], [-4.857, 2.806, -5.54], [-0.001, 0.001, -5.531], [-1.621, 2.807, -5.531], [0.0, 1.871, -4.906], [-4.858, -0.936, -4.907], [-6.476, 1.87, -4.907], [-1.621, 4.676, -4.905], [-3.242, 1.871, -4.905], [0.0, 1.87, -2.929], [-4.858, -0.935, -2.929], [-6.478, 1.87, -2.929], [-1.619, 4.675, -2.929], [-3.239, 1.87, -2.929], [-6.478, 0.0, -2.296], [-3.239, 0.0, -2.296], [-4.858, 2.805, -2.296], [0.0, 0.0, -2.296], [-1.619, 2.805, -2.296], [-6.478, 0.0, -0.316], [-3.239, 0.0, -0.316], [-4.858, 2.805, -0.316], [0.0, 0.0, -0.316], [-1.619, 2.805, -0.316], [0.0, 1.87, 0.316], [-4.858, -0.935, 0.316], [-6.478, 1.87, 0.316], [-1.619, 4.675, 0.316], [-3.239, 1.87, 0.316], [0.0, 1.87, 2.296], [-4.858, -0.935, 2.296], [-6.478, 1.87, 2.296], [-1.619, 4.675, 2.296], [-3.239, 1.87, 2.296], [-6.478, 0.0, 2.929], [-3.239, 0.0, 2.929], [-4.858, 2.805, 2.929], [0.0, 0.0, 2.929], [-1.619, 2.805, 2.929], [-6.473, 0.001, 4.928], [-3.236, -0.001, 4.924], [-4.859, 2.81, 4.916], [-0.001, -0.006, 4.924], [-1.621, 2.811, 4.919], [-0.006, 1.868, 5.502], [-4.852, -0.938, 5.524], [-6.472, 1.875, 5.518], [-1.621, 4.673, 5.534], [-3.241, 1.872, 5.506], [-8.084, -2.805, 8.091], [-6.49, -0.006, 8.043], [-3.245, 1.88, 7.499], [-4.847, -0.943, 7.531], [-1.619, 4.672, 7.544], [-3.239, 0.028, 8.104], [-8.114, -0.942, 7.501], [-6.455, 1.882, 7.525], [-1.633, 2.787, 8.117], [-4.834, 2.801, 8.149], [-3.247, 0.067, 10.108], [-8.111, -0.945, 10.746], [-4.864, -0.901, 10.624], [-1.644, 2.775, 10.116], [-4.829, 2.819, 10.182], [-6.456, 1.842, 10.674], [-1.628, 4.67, 10.6], [-6.516, -0.018, 10.038], [0.029, -0.021, 10.116], [-3.221, 1.889, 10.993], [-5.473, 0.497, 13.153], [-2.244, 4.643, 13.292], [-0.132, 1.632, 13.526], [-3.046, 1.868, 13.698], [0.457, 4.543, 14.616], [-5.213, 3.4, 15.037], [-1.703, 3.285, 16.263], [-3.357, 0.506, 16.501], [-6.465, 0.454, 17.213], [-0.036, 6.088, 17.404], [-4.65, 3.265, 18.568], [-2.243, 1.574, 19.174], [-6.879, 1.761, 19.87], [-1.709, 4.333, 20.183], [0.506, 1.751, 20.585], [-4.413, 0.456, 20.822], [-4.853, 3.224, 22.502], [-1.798, 1.858, 22.974], [0.387, 4.564, 22.974], [-2.509, 4.699, 23.311]]}, "structure_relaxed_in_r2scan": {"lattice_angstrom": [[0.0, 5.61, 0.0], [-8.097, -2.805, 0.0], [0.126, -2.288, 39.552]], "species": ["Au", "Pb", "Pb", "Pb", "Pb", "Pb", "O", "O", "O", "O", "O", "Zn", "Zn", "Zn", "Zn", "Zn", "O", "O", "O", "O", "O", "Zn", "Zn", "Zn", "Zn", "Zn", "O", "O", "O", "O", "O", "Zn", "Zn", "Zn", "Zn", "Zn", "O", "O", "O", "O", "O", "Zn", "Zn", "Zn", "Zn", "Zn", "O", "O", "O", "O", "O", "Zn", "Zn", "Zn", "Zn", "Zn", "O", "O", "O", "O", "O", "Zn", "Zn", "Zn", "Zn", "Zn", "O", "O", "O", "O", "O", "Zn", "Zn", "Zn", "Zn", "Zn", "Zn", "Zn", "O", "O", "O", "Zn", "O", "O", "Zn", "Zn", "O", "Zn", "Zn", "O", "O", "Zn", "Zn", "O", "O", "Zn", "Pb", "Pb", "Pb", "Au", "Au", "Pb", "Pb", "Pb", "Pb", "Pb", "Pb", "Au", "Au", "Pb", "Pb", "Pb", "Pb", "Pb", "Pb", "Au"], "cartesian_positions_angstrom": [[-7.148, 1.315, -15.954], [-4.804, 2.654, -14.748], [-1.635, 2.736, -13.061], [-3.283, -0.005, -13.086], [-6.386, -0.121, -13.067], [-8.037, 2.698, -13.074], [-1.612, 2.801, -10.734], [-3.232, 0.003, -10.741], [-6.479, -0.005, -10.724], [-4.858, 2.813, -10.712], [-0.003, 5.6, -10.738], [-3.287, 1.89, -10.136], [-4.851, -0.977, -10.123], [-1.625, 4.675, -10.095], [-6.427, 1.886, -10.132], [0.006, 1.864, -10.093], [-3.231, 1.867, -8.134], [-1.62, 4.672, -8.124], [-4.856, -0.928, -8.125], [-0.0, 1.866, -8.123], [-6.484, 1.867, -8.131], [-4.857, 2.804, -7.534], [0.004, 5.603, -7.509], [-6.473, 0.003, -7.516], [-3.242, 0.005, -7.513], [-1.624, 2.8, -7.51], [-6.478, -0.0, -5.527], [-3.238, 0.001, -5.526], [-4.858, 2.805, -5.538], [-0.0, 0.0, -5.525], [-1.619, 2.805, -5.526], [0.001, 1.871, -4.913], [-4.858, -0.938, -4.917], [-6.474, 1.87, -4.915], [-1.62, 4.675, -4.912], [-3.242, 1.871, -4.915], [0.0, 1.87, -2.929], [-4.858, -0.935, -2.929], [-6.478, 1.87, -2.929], [-1.619, 4.675, -2.929], [-3.239, 1.87, -2.929], [-6.478, 0.0, -2.296], [-3.239, 0.0, -2.296], [-4.858, 2.805, -2.296], [0.0, 0.0, -2.296], [-1.619, 2.805, -2.296], [-6.478, 0.0, -0.316], [-3.239, 0.0, -0.316], [-4.858, 2.805, -0.316], [0.0, 0.0, -0.316], [-1.619, 2.805, -0.316], [0.0, 1.87, 0.316], [-4.858, -0.935, 0.316], [-6.478, 1.87, 0.316], [-1.619, 4.675, 0.316], [-3.239, 1.87, 0.316], [0.0, 1.87, 2.296], [-4.858, -0.935, 2.296], [-6.478, 1.87, 2.296], [-1.619, 4.675, 2.296], [-3.239, 1.87, 2.296], [-6.478, 0.0, 2.929], [-3.239, 0.0, 2.929], [-4.858, 2.805, 2.929], [0.0, 0.0, 2.929], [-1.619, 2.805, 2.929], [-6.47, 0.001, 4.916], [-3.234, 0.0, 4.911], [-4.855, 2.81, 4.904], [0.001, -0.006, 4.91], [-1.62, 2.811, 4.906], [-0.004, 1.869, 5.509], [-4.848, -0.937, 5.538], [-6.468, 1.877, 5.528], [-1.619, 4.674, 5.545], [-3.239, 1.873, 5.521], [-8.082, -2.8, 8.115], [-6.486, -0.003, 8.066], [-3.24, 1.88, 7.497], [-4.839, -0.94, 7.526], [-1.616, 4.675, 7.533], [-3.231, 0.03, 8.14], [-8.11, -0.939, 7.488], [-6.45, 1.887, 7.514], [-1.625, 2.792, 8.145], [-4.829, 2.804, 8.173], [-3.231, 0.066, 10.133], [-8.086, -0.937, 10.785], [-4.855, -0.895, 10.652], [-1.622, 2.787, 10.122], [-4.818, 2.824, 10.188], [-6.448, 1.852, 10.689], [-1.607, 4.674, 10.655], [-6.499, -0.009, 10.042], [0.036, -0.014, 10.113], [-3.198, 1.904, 10.99], [-5.482, 0.502, 13.19], [-2.278, 4.672, 13.367], [-0.149, 1.615, 13.548], [-3.059, 1.93, 13.631], [0.42, 4.532, 14.635], [-5.249, 3.37, 14.988], [-1.733, 3.275, 16.253], [-3.382, 0.508, 16.54], [-6.489, 0.41, 17.176], [-0.121, 6.077, 17.451], [-4.64, 3.197, 18.465], [-2.245, 1.62, 19.287], [-6.915, 1.787, 19.835], [-1.737, 4.399, 20.226], [0.516, 1.758, 20.526], [-4.506, 0.43, 20.783], [-4.785, 3.189, 22.455], [-1.785, 1.8, 22.954], [0.418, 4.584, 22.958], [-2.462, 4.656, 23.391]]}}], "notes_on_the_results": {"notes": ["at electron barriers under 0.37 eV the Fermi level is inside r²SCAN's own conduction band, whose electrons may hold the barrier up"]}, "run_times": ["structure search with the learned potential PET-MAD (116 atoms): 404 s on 16 vCPUs (Intel Xeon).", "r²SCAN relaxation in our DFT code (116 atoms): 123 s on 16 vCPUs (AMD EPYC).", "r²SCAN single point in our DFT code (116 atoms): 407 s on 16 vCPUs (AMD EPYC)."]}